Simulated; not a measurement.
{"formula": "Mg2HfPd3", "space_group": "Cmmm", "property": "electric field gradients and quadrupole couplings", "method": {"name": "r²SCAN", "program": "our DFT code", "known_error": "In our tests on 74 crystals, 83 quadrupole couplings of various elements lay typically 10% from the measured ones, and within 25% four times in five, though small ones can be far off."}, "notes": ["The gradients are for atoms at rest. Vzz is the tensor's principal value of largest size. A coupling is the size of eQVzz/h, for the isotope's tabulated quadrupole moment Q (Stone, IAEA, INDC(NDS)-0833, 2021). A site's number counts its element's sites in the structure's order.", "Spin–orbit coupling is left out, which can move the gradients at and beside Hf. In our tests it moved some heavy elements' by next to nothing, and Bi's in Bi₂Se₃ by over half."], "caution": "Some of these results are doubtful; see the notes after them.", "structure": {"cell": {"a": 4.617, "b": 13.839, "c": 3.151}, "sites": [["Mg", "4i", 0, 0.3303, 0], ["Hf", "2a", 0, 0, 0], ["Pd", "2c", 0.5, 0, 0.5], ["Pd", "4j", 0, 0.1617, 0.5]], "relaxed_in": "r²SCAN", "starting_structure": "a calculated one, made by putting other elements into a structure from the Materials Project or the Crystallography Open Database and relaxing it with the learned potential PET-OMat"}, "values": {"sites": {"Mg": {"Vzz_1e21_V_per_m2": 0.37, "asymmetry": 0.71, "Vzz_axis": "along c", "isotope": "25Mg", "quadrupole_coupling_size_MHz": 1.79, "highest_NQR_line_MHz": 0.498}, "Hf": {"Vzz_1e21_V_per_m2": -5.47, "asymmetry": 0.23, "isotope": "177Hf", "quadrupole_coupling_size_MHz": 445, "highest_NQR_line_MHz": 94.9}, "Pd1": {"Vzz_1e21_V_per_m2": -5.02, "asymmetry": 0.37, "isotope": "105Pd", "quadrupole_coupling_size_MHz": 80.1, "highest_NQR_line_MHz": 23.4}, "Pd2": {"Vzz_1e21_V_per_m2": -4.72, "asymmetry": 0.55, "isotope": "105Pd", "quadrupole_coupling_size_MHz": 75.3, "highest_NQR_line_MHz": 21.5}}}, "ground_state": {"method": "r²SCAN", "program": "our DFT code", "energy_above_hull_meV_per_atom": 17, "magnetic_order": "none"}, "notes_on_the_results": {"notes": ["The gradient at Pd1 and Pd2 is what is left of large parts that cancel. In our repeats of gradients over 0.3 × 10²¹ V/m² that passed our other checks, our DFT code's and VASP's sizes differed by over a quarter at 3 of 36 sites of Pd and 12 of 55 of Pt.", "At Hf, Pd1 and Pd2, a coarser mesh of k-points may change the gradient by up to a quarter, or by 0.04 × 10²¹ V/m² where it is small.", "The remaining notes are on the crystal's structure and ground state.", "The crystal lies 17 meV per atom above another structure of this formula, one built by analogy with a form of Mg₂Pd₃Zn, in space group Cmmm too but with its atoms arranged differently."]}, "run_times": {"this_property": ["Our DFT code, r²SCAN single point with electric field gradients (6 atoms, 3,900 k-points): 22 s on 16 vCPUs (AMD EPYC).", "Our DFT code, r²SCAN single point with electric field gradients (6 atoms, 1,920 k-points): 41 s on 4 vCPUs (AMD EPYC).", "Together these used 8.6 vCPU-minutes."]}}